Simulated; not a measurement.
{"formula": "YbOs2Al10", "space_group": "Cmcm", "property": "Mössbauer parameters", "of": {"nucleus": "189Os"}, "method": {"name": "r²SCAN", "program": "dft", "known_error": "These runs use's own PAW data, which differ from the ground state's."}, "notes": ["The parameters are for atoms at rest. Velocities are for the γ ray of 36.2 keV. The coupling is eQVzz, for the ground level's tabulated quadrupole moment Q of +860 mb (Stone, IAEA, INDC(NDS)-0833, 2021).", "The isomer shift is against a source of ¹⁸⁹Ir, from the density at the nucleus by a straight line that is fitted to the measured shifts of 5 sites. So few sites, none of them in an alloy, make the known error itself unsure, and three of them are complex ions, which we calculated in salts of our own choice. We haven't compared this nucleus's calculated couplings with measured ones.", "Spin–orbit coupling is left out, which can move the gradients at and beside Yb and Os. In our tests it moved some heavy elements' by next to nothing, and Bi's in Bi₂Se₃ by over half.", "The remaining notes are on the crystal's structure and ground state.", "r²SCAN binds trivalent Yb too weakly, by about 0.6 eV for each Yb atom beyond its usual error, and divalent YbCl₂ by 0.4, in our tests against measurement. It also puts Yb's filled 4f levels too high, which narrows the gap of a compound of divalent Yb or closes it."], "caution": "The crystal's structure or ground state is in some doubt; see the notes after the results.", "values": {"sites": {"Os": {"isomer_shift_mm_per_s": 0.06, "quadrupole_coupling_mm_per_s": 5.06, "Vzz_1e21_V_per_m2": 7.1, "asymmetry": 0.27, "Vzz_axis": "at 24° to its shortest bond (to Al)"}}}, "structure": {"cell": {"a": 9.055, "b": 10.203, "c": 9.074}, "sites": [["Yb", "4c", 0, 0.1247, 0.25], ["Os", "8d", 0.25, 0.25, 0], ["Al", "8e", 0.2236, 0, 0], ["Al", "8f", 0, 0.1565, 0.5999], ["Al", "8f", 0, 0.3763, 0.0473], ["Al", "8g", 0.1518, 0.6303, 0.25], ["Al", "8g", 0.2234, 0.3644, 0.25]], "relaxed_in": "r²SCAN", "starting_structure": "a measured one from the Crystallography Open Database"}, "ground_state": {"method": "r²SCAN", "program": "dft", "energy_above_hull_meV_per_atom": 0, "magnetic_order": "none"}, "notes_on_the_results": {"notes": ["By Löwdin's projections in the DFT code, Os's d orbitals hold 7.39 electrons, and dxy + dx²−y² − (dxz + dyz)/2 − dz² is +0.01, with z along the axis of Vzz. These counts move charge from anions to cations, so they compare only between sites with like neighbours, and to about 0.03 electron. A positive imbalance makes Vzz more positive, but uneven p orbitals, which aren't counted, often outweigh it.", "The remaining notes are on the crystal's structure and ground state.", "Spin–orbit coupling takes the ground state's density of states at the Fermi level from 0.44 to 0.63 per eV per atom. So large a change may come from a sharp peak, and is then unreliable."]}, "run_times": {"this_property": ["r²SCAN single point with electric field gradients (26 atoms, 256 k-points): 1.9 min on 4 vCPUs (Intel Xeon).", "r²SCAN single point with electric field gradients on a coarser k-mesh as a check (26 atoms, 128 k-points): 39 s on 4 vCPUs (Intel Xeon).", "r²SCAN single point (26 atoms, 240 k-points): 33 s on 16 vCPUs (AMD EPYC).", "Together these used 19 vCPU-minutes."]}}